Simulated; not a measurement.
{"material": "amorphous Ti₁O₁.₄₅N₀.₃₆ on GaAs", "family": "amorphous insulators on silicon, germanium and other cubic channels", "design": {"channel": "GaAs", "host": "Ti", "guest": null, "share": 0.3, "nitrogen": 0.2}, "what": "one periodic stack of amorphous Ti₁O₁.₄₅N₀.₃₆ and GaAs(001), with two interfaces", "formula": "Ga48Ti48As40N20O78", "method": "A stack is periodic, with two abrupt interfaces on GaAs(001), and has no native oxide, interlayer, hydrogen or fixed charge. Both of the channel's faces end in Ga. The insulator has just enough extra anions to take the electrons of the faces' cut bonds. The insulator was melted and quenched between the faces by the learned potential PET-MAD, with every mass set to 25 u, under restraints that keep the channel whole, its back bonds free of anions, the anions apart and the film unpolarised. Then r²SCAN relaxed it for up to about eight steps at one k-point, with the channel's inner planes held, and lined up the two sides by the potentials at their atoms. The insulator's edges are medians over 6 cells of the glass alone, which PET-MAD quenched and r²SCAN relaxed. They are from PBE0 with 1/ε∞ of exact exchange, in one snapshot of PET-MAD's zero-point and 300 K vibrations. The channel's edges are HSE06's at r²SCAN's lattice, with the valence edge raised as spin–orbit coupling raises r²SCAN's. The code is our DFT code, but for the channel's lattice and spin–orbit shift and the glass's ε∞, which are VASP's.", "check_against_measurements": {"summary": "This method failed its check, against internal photoemission from one group on 12 channels and photoemission from seven groups on silicon. Between channels, a change in the insulator's conduction edge over the channel's valence edge was 0.68 eV off (root mean square), where 0.5 was allowed and predicting no change gives 0.70. A change of insulator was 0.69 eV off for electrons, against 0.64, and 0.87 for holes, against 0.92. Without silica, both were about twice as far off as predicting no change. Against internal photoemission, the conduction edges of insulators other than silica lay 0.5 eV too low on silicon, on average, and 0.5 eV too high on germanium. Barriers for holes were 0.7 eV too high on average, and Al₂O₃'s and HfO₂'s on silicon 0.9 to 2.3 eV too high. Nine of the alloy channels weren't compared, SiGe among them. The channel's gap, which the barrier for electrons subtracts, is unchecked, as are the density, the permittivity and the bonds.", "properties": {}}, "caveats": ["The potential feels no long-range field, and it sets where the ions near the interface end up, and so the interface's dipole. Melting eight pairs again in r²SCAN moved their mean barriers by up to 0.7 eV, and the standard errors leave that out.", "A stack has a gap if r²SCAN gives it over 0.3 eV at its one k-point. The others are averaged in, and the mean is unsound if they are the majority.", "By our own rule, a cell is partly crystallised if its cations' strongest Bragg peak is over half a perfect crystal's. Glassy ones have 0.15 to 0.4 of it, and some lie between.", "The hybrid's gaps of these glasses can miss those of real films by about 2 eV either way. Silica's is 9.9 eV against a measured 8.9 (Afanas'ev and Stesmans, 2000)."], "this_stack": {"electron_barrier_ev": 0.416, "hole_barrier_ev": 1.789, "r2scan_gap_at_one_k_point_ev": 1.326}, "mean_of_all_stacks": {"electron_barrier_ev": 0.37, "hole_barrier_ev": 1.835, "percent_with_a_gap": 100.0}, "partly_crystallised": false, "strongest_bragg_peak_of_the_cations": 0.211, "mean_atom_of_the_channel_faces": {"bonds_to_insulator_anions": 1.938, "bonds_to_insulator_cations": 0.188, "bonds_along_the_face": 0.0, "share_with_under_four_bonds": 0.125}, "largest_force_left_ev_angstrom": 0.135, "quench_ps": 13.8, "structure_from_learned_potential": {"lattice_angstrom": [[11.336, 0.0, 0.0], [0.0, 11.336, 0.0], [0.0, 0.0, 31.038]], "sites_fractional": [["Ga", 0.9906, 0.9716, 0.4528], ["Ga", 0.3015, 0.2839, 0.4591], ["Ga", 0.9816, 0.448, 0.4651], ["Ga", 0.3059, 0.7891, 0.469], ["Ga", 0.5319, 0.022, 0.4509], ["Ga", 0.7488, 0.2427, 0.4541], ["Ga", 0.519, 0.5009, 0.4548], ["Ga", 0.7611, 0.7697, 0.4507], ["As", 0.1377, 0.3779, 0.4155], ["As", 0.3838, 0.1333, 0.4114], ["As", 0.141, 0.8671, 0.4118], ["As", 0.3842, 0.6356, 0.4161], ["As", 0.6338, 0.3741, 0.4074], ["As", 0.8849, 0.124, 0.4112], ["As", 0.6365, 0.8848, 0.4039], ["As", 0.8862, 0.6181, 0.4178], ["Ga", 0.009, 0.2539, 0.3667], ["Ga", 0.2494, 0.0029, 0.3662], ["Ga", 0.0062, 0.7484, 0.3676], ["Ga", 0.254, 0.5097, 0.3679], ["Ga", 0.5037, 0.2541, 0.3639], ["Ga", 0.7607, 0.0095, 0.3623], ["Ga", 0.5024, 0.7523, 0.3652], ["Ga", 0.7585, 0.5057, 0.3662], ["As", 0.125, 0.125, 0.3196], ["As", 0.375, 0.375, 0.3196], ["As", 0.125, 0.625, 0.3196], ["As", 0.375, 0.875, 0.3196], ["As", 0.625, 0.125, 0.3196], ["As", 0.875, 0.375, 0.3196], ["As", 0.625, 0.625, 0.3196], ["As", 0.875, 0.875, 0.3196], ["Ga", 0.0, 0.0, 0.2739], ["Ga", 0.25, 0.25, 0.2739], ["Ga", 0.0, 0.5, 0.2739], ["Ga", 0.25, 0.75, 0.2739], ["Ga", 0.5, 0.0, 0.2739], ["Ga", 0.75, 0.25, 0.2739], ["Ga", 0.5, 0.5, 0.2739], ["Ga", 0.75, 0.75, 0.2739], ["As", 0.125, 0.375, 0.2283], ["As", 0.375, 0.125, 0.2283], ["As", 0.125, 0.875, 0.2283], ["As", 0.375, 0.625, 0.2283], ["As", 0.625, 0.375, 0.2283], ["As", 0.875, 0.125, 0.2283], ["As", 0.625, 0.875, 0.2283], ["As", 0.875, 0.625, 0.2283], ["Ga", 0.0, 0.25, 0.1826], ["Ga", 0.25, 0.0, 0.1826], ["Ga", 0.0, 0.75, 0.1826], ["Ga", 0.25, 0.5, 0.1826], ["Ga", 0.5, 0.25, 0.1826], ["Ga", 0.75, 0.0, 0.1826], ["Ga", 0.5, 0.75, 0.1826], ["Ga", 0.75, 0.5, 0.1826], ["As", 0.125, 0.125, 0.137], ["As", 0.375, 0.375, 0.137], ["As", 0.125, 0.625, 0.137], ["As", 0.375, 0.875, 0.137], ["As", 0.625, 0.125, 0.137], ["As", 0.875, 0.375, 0.137], ["As", 0.625, 0.625, 0.137], ["As", 0.875, 0.875, 0.137], ["Ga", 0.9943, 0.0086, 0.0907], ["Ga", 0.2428, 0.2526, 0.0911], ["Ga", 0.9998, 0.4977, 0.0907], ["Ga", 0.2498, 0.747, 0.092], ["Ga", 0.4918, 0.0092, 0.0917], ["Ga", 0.7432, 0.2583, 0.0883], ["Ga", 0.5023, 0.5017, 0.0879], ["Ga", 0.745, 0.751, 0.0924], ["As", 0.1182, 0.37, 0.0419], ["As", 0.3661, 0.1336, 0.0457], ["As", 0.1223, 0.8767, 0.0495], ["As", 0.3639, 0.6209, 0.0423], ["As", 0.6252, 0.3833, 0.0377], ["As", 0.8707, 0.1359, 0.0411], ["As", 0.616, 0.8795, 0.0479], ["As", 0.8653, 0.6197, 0.0495], ["Ga", 0.9689, 0.2805, 0.9903], ["Ga", 0.2541, 0.9879, 0.004], ["Ga", 0.985, 0.7596, 0.0101], ["Ga", 0.2546, 0.4754, 0.9942], ["Ga", 0.4648, 0.2789, 0.998], ["Ga", 0.7518, 0.9917, 0.0028], ["Ga", 0.4561, 0.7887, 0.0084], ["Ga", 0.7647, 0.5052, 0.9896], ["O", 0.1594, 0.5828, 0.7509], ["O", 0.0076, 0.1544, 0.8308], ["N", 0.4288, 0.9411, 0.8163], ["Ti", 0.5028, 0.3693, 0.7478], ["Ti", 0.6314, 0.1358, 0.5475], ["O", 0.698, 0.2942, 0.5383], ["O", 0.3859, 0.7183, 0.5157], ["N", 0.6077, 0.5098, 0.5075], ["O", 0.8518, 0.3531, 0.4806], ["Ti", 0.7877, 0.6368, 0.7541], ["O", 0.43, 0.3715, 0.4814], ["O", 0.9587, 0.2183, 0.5381], ["O", 0.4787, 0.5443, 0.66], ["N", 0.367, 0.8839, 0.9745], ["O", 0.3632, 0.0475, 0.8943], ["O", 0.4241, 0.9862, 0.6496], ["O", 0.1073, 0.1124, 0.7443], ["Ti", 0.8557, 0.321, 0.9117], ["Ti", 0.1727, 0.7291, 0.7289], ["O", 0.8026, 0.7633, 0.562], ["Ti", 0.3124, 0.6393, 0.6575], ["Ti", 0.3733, 0.6176, 0.5658], ["O", 0.5228, 0.8406, 0.7339], ["O", 0.287, 0.8088, 0.8825], ["O", 0.2866, 0.5259, 0.6112], ["O", 0.2464, 0.5536, 0.5337], ["Ti", 0.4116, 0.1186, 0.684], ["O", 0.1575, 0.5231, 0.9491], ["Ti", 0.0246, 0.8508, 0.6441], ["Ti", 0.8196, 0.752, 0.9488], ["Ti", 0.6526, 0.6518, 0.8917], ["Ti", 0.6296, 0.1448, 0.9239], ["O", 0.6252, 0.6288, 0.7786], ["Ti", 0.172, 0.3091, 0.6527], ["N", 0.775, 0.378, 0.8556], ["Ti", 0.7033, 0.2435, 0.8345], ["Ti", 0.2635, 0.1856, 0.7564], ["O", 0.7808, 0.7889, 0.8929], ["O", 0.4161, 0.2381, 0.735], ["O", 0.5401, 0.6924, 0.5659], ["O", 0.0215, 0.4529, 0.8019], ["O", 0.0339, 0.845, 0.7103], ["O", 0.1686, 0.3256, 0.5926], ["Ti", 0.1127, 0.074, 0.6838], ["Ti", 0.948, 0.0836, 0.8786], ["Ti", 0.5345, 0.3725, 0.5309], ["O", 0.8611, 0.8883, 0.4798], ["Ti", 0.9408, 0.128, 0.599], ["O", 0.8521, 0.8633, 0.9921], ["O", 0.7919, 0.2065, 0.7859], ["O", 0.5423, 0.7685, 0.8833], ["O", 0.0782, 0.0237, 0.5005], ["Ti", 0.5268, 0.8154, 0.5233], ["O", 0.9629, 0.1974, 0.9292], ["O", 0.1715, 0.8067, 0.5027], ["Ti", 0.6388, 0.2193, 0.6529], ["Ti", 0.6739, 0.5037, 0.6568], ["O", 0.4387, 0.9043, 0.4789], ["O", 0.3687, 0.3842, 0.9732], ["O", 0.6272, 0.392, 0.7114], ["Ti", 0.6806, 0.6225, 0.5449], ["O", 0.4539, 0.4558, 0.5718], ["O", 0.9404, 0.3066, 0.7405], ["O", 0.307, 0.3878, 0.6707], ["O", 0.4678, 0.2407, 0.6487], ["O", 0.5086, 0.1737, 0.9562], ["N", 0.2464, 0.1642, 0.6779], ["O", 0.7135, 0.2779, 0.9356], ["N", 0.9077, 0.7192, 0.641], ["Ti", 0.0165, 0.544, 0.9285], ["Ti", 0.9908, 0.5699, 0.6684], ["O", 0.6698, 0.134, 0.6072], ["O", 0.6924, 0.6167, 0.6171], ["O", 0.3471, 0.0282, 0.7346], ["O", 0.2846, 0.9416, 0.5663], ["O", 0.142, 0.669, 0.6686], ["Ti", 0.1434, 0.4721, 0.5662], ["O", 0.7754, 0.2475, 0.6888], ["O", 0.9354, 0.6095, 0.7209], ["O", 0.7028, 0.0207, 0.9482], ["Ti", 0.8554, 0.364, 0.5476], ["N", 0.8027, 0.4838, 0.7762], ["O", 0.2243, 0.2414, 0.5071], ["N", 0.871, 0.761, 0.7895], ["N", 0.874, 0.2889, 0.6045], ["O", 0.8378, 0.4733, 0.6618], ["O", 0.6937, 0.6316, 0.6993], ["O", 0.5659, 0.5333, 0.8659], ["Ti", 0.963, 0.1627, 0.7741], ["O", 0.8251, 0.5273, 0.554], ["O", 0.9569, 0.9243, 0.8657], ["Ti", 0.7653, 0.3373, 0.7482], ["Ti", 0.3645, 0.886, 0.7608], ["Ti", 0.7429, 0.7447, 0.658], ["Ti", 0.6581, 0.4975, 0.8194], ["Ti", 0.1372, 0.9058, 0.5442], ["O", 0.591, 0.091, 0.6937], ["O", 0.1701, 0.0019, 0.9512], ["N", 0.8974, 0.4204, 0.9624], ["N", 0.0608, 0.4191, 0.6796], ["O", 0.6172, 0.3759, 0.6263], ["N", 0.7085, 0.624, 0.9493], ["N", 0.7665, 0.8517, 0.7086], ["O", 0.0359, 0.554, 0.6004], ["Ti", 0.6166, 0.9244, 0.6966], ["Ti", 0.4224, 0.0869, 0.844], ["O", 0.3146, 0.1697, 0.8112], ["N", 0.968, 0.687, 0.9546], ["N", 0.6111, 0.344, 0.7932], ["O", 0.9849, 0.638, 0.8671], ["N", 0.3378, 0.7236, 0.7123], ["Ti", 0.9002, 0.772, 0.8502], ["Ti", 0.7764, 0.9023, 0.5339], ["O", 0.7699, 0.6093, 0.8479], ["N", 0.3458, 0.7395, 0.6128], ["O", 0.4285, 0.5077, 0.7527], ["O", 0.9811, 0.4213, 0.8856], ["O", 0.6481, 0.1224, 0.4801], ["O", 0.5704, 0.159, 0.8621], ["Ti", 0.4283, 0.4127, 0.6332], ["Ti", 0.8989, 0.8713, 0.7436], ["Ti", 0.0821, 0.4411, 0.748], ["O", 0.496, 0.2033, 0.5455], ["O", 0.9463, 0.985, 0.6405], ["Ti", 0.4167, 0.7998, 0.8492], ["O", 0.0944, 0.0769, 0.5804], ["O", 0.8382, 0.0261, 0.5603], ["O", 0.2115, 0.8447, 0.7691], ["O", 0.8993, 0.0247, 0.7592], ["Ti", 0.4742, 0.6618, 0.7497], ["O", 0.1777, 0.9313, 0.6531], ["Ti", 0.912, 0.3159, 0.6635], ["Ti", 0.1046, 0.1646, 0.5311], ["Ti", 0.9396, 0.6825, 0.5837], ["O", 0.801, 0.1373, 0.8718], ["Ti", 0.9099, 0.4971, 0.8389], ["O", 0.4038, 0.7168, 0.7973], ["Ti", 0.2894, 0.9271, 0.9243], ["O", 0.1943, 0.3302, 0.7559], ["N", 0.6605, 0.7506, 0.4993], ["N", 0.0269, 0.1904, 0.6556], ["Ti", 0.3142, 0.9004, 0.6214], ["N", 0.0454, 0.8092, 0.5818], ["O", 0.6263, 0.8489, 0.645], ["O", 0.027, 0.4434, 0.5236], ["O", 0.6161, 0.9569, 0.5413]]}, "structure_after_r2scan": {"lattice_angstrom": [[11.336, 0.0, 0.0], [0.0, 11.336, 0.0], [0.0, 0.0, 31.038]], "sites_fractional": [["Ga", 0.9876, 0.9714, 0.454], ["Ga", 0.2933, 0.2788, 0.4571], ["Ga", 0.9742, 0.4448, 0.4638], ["Ga", 0.2968, 0.7868, 0.4673], ["Ga", 0.5265, 0.0158, 0.45], ["Ga", 0.7417, 0.239, 0.453], ["Ga", 0.5118, 0.4972, 0.4528], ["Ga", 0.7585, 0.767, 0.45], ["As", 0.1333, 0.3767, 0.4145], ["As", 0.3804, 0.1292, 0.4105], ["As", 0.1368, 0.8679, 0.4118], ["As", 0.38, 0.6338, 0.415], ["As", 0.6296, 0.3719, 0.4064], ["As", 0.8829, 0.1223, 0.4115], ["As", 0.6347, 0.882, 0.4034], ["As", 0.8835, 0.6157, 0.4175], ["Ga", 0.0073, 0.2522, 0.3666], ["Ga", 0.2481, 0.0013, 0.3658], ["Ga", 0.0042, 0.747, 0.3675], ["Ga", 0.2525, 0.5076, 0.3673], ["Ga", 0.5006, 0.2508, 0.3634], ["Ga", 0.7598, 0.0082, 0.3624], ["Ga", 0.5006, 0.75, 0.3648], ["Ga", 0.7561, 0.504, 0.3658], ["As", 0.125, 0.125, 0.3196], ["As", 0.375, 0.375, 0.3196], ["As", 0.125, 0.625, 0.3196], ["As", 0.375, 0.875, 0.3196], ["As", 0.625, 0.125, 0.3196], ["As", 0.875, 0.375, 0.3196], ["As", 0.625, 0.625, 0.3196], ["As", 0.875, 0.875, 0.3196], ["Ga", 0.0, 0.0, 0.2739], ["Ga", 0.25, 0.25, 0.2739], ["Ga", 0.0, 0.5, 0.2739], ["Ga", 0.25, 0.75, 0.2739], ["Ga", 0.5, 0.0, 0.2739], ["Ga", 0.75, 0.25, 0.2739], ["Ga", 0.5, 0.5, 0.2739], ["Ga", 0.75, 0.75, 0.2739], ["As", 0.125, 0.375, 0.2283], ["As", 0.375, 0.125, 0.2283], ["As", 0.125, 0.875, 0.2283], ["As", 0.375, 0.625, 0.2283], ["As", 0.625, 0.375, 0.2283], ["As", 0.875, 0.125, 0.2283], ["As", 0.625, 0.875, 0.2283], ["As", 0.875, 0.625, 0.2283], ["Ga", 0.0, 0.25, 0.1826], ["Ga", 0.25, 0.0, 0.1826], ["Ga", 0.0, 0.75, 0.1826], ["Ga", 0.25, 0.5, 0.1826], ["Ga", 0.5, 0.25, 0.1826], ["Ga", 0.75, 0.0, 0.1826], ["Ga", 0.5, 0.75, 0.1826], ["Ga", 0.75, 0.5, 0.1826], ["As", 0.125, 0.125, 0.137], ["As", 0.375, 0.375, 0.137], ["As", 0.125, 0.625, 0.137], ["As", 0.375, 0.875, 0.137], ["As", 0.625, 0.125, 0.137], ["As", 0.875, 0.375, 0.137], ["As", 0.625, 0.625, 0.137], ["As", 0.875, 0.875, 0.137], ["Ga", 0.9965, 0.0048, 0.091], ["Ga", 0.2473, 0.2483, 0.0931], ["Ga", 0.9983, 0.5017, 0.0929], ["Ga", 0.25, 0.7462, 0.0919], ["Ga", 0.4943, 0.0064, 0.0917], ["Ga", 0.7439, 0.2551, 0.0891], ["Ga", 0.5032, 0.5002, 0.0885], ["Ga", 0.7459, 0.7509, 0.0923], ["As", 0.1245, 0.3748, 0.0483], ["As", 0.3661, 0.1278, 0.0462], ["As", 0.1206, 0.8714, 0.0485], ["As", 0.3677, 0.6204, 0.0429], ["As", 0.6255, 0.3783, 0.0389], ["As", 0.8689, 0.1272, 0.0417], ["As", 0.6201, 0.8793, 0.047], ["As", 0.8654, 0.6186, 0.0493], ["Ga", 0.9616, 0.2962, 0.0073], ["Ga", 0.2555, 0.9817, 0.0046], ["Ga", 0.9833, 0.756, 0.0075], ["Ga", 0.2624, 0.4697, 0.9979], ["Ga", 0.4689, 0.2692, 0.9995], ["Ga", 0.7532, 0.9851, 0.9985], ["Ga", 0.4607, 0.787, 0.0083], ["Ga", 0.7601, 0.5012, 0.9915], ["O", 0.1363, 0.5751, 0.7507], ["O", 0.9877, 0.1435, 0.8183], ["N", 0.4191, 0.9359, 0.8158], ["Ti", 0.4863, 0.3617, 0.7459], ["Ti", 0.6198, 0.1327, 0.5444], ["O", 0.6884, 0.2888, 0.5359], ["O", 0.3783, 0.7124, 0.5131], ["N", 0.6002, 0.5039, 0.5057], ["O", 0.8455, 0.3484, 0.4793], ["Ti", 0.7672, 0.6288, 0.7489], ["O", 0.4223, 0.3676, 0.4784], ["O", 0.9527, 0.2131, 0.5376], ["O", 0.47, 0.5319, 0.658], ["N", 0.3692, 0.8806, 0.975], ["O", 0.3622, 0.0425, 0.8956], ["O", 0.4183, 0.9681, 0.6534], ["O", 0.0958, 0.1021, 0.738], ["Ti", 0.8528, 0.3145, 0.9085], ["Ti", 0.1565, 0.7201, 0.728], ["O", 0.7907, 0.7582, 0.5622], ["Ti", 0.2893, 0.6249, 0.655], ["Ti", 0.3643, 0.6132, 0.5631], ["O", 0.5033, 0.8339, 0.7295], ["O", 0.2847, 0.8011, 0.8836], ["O", 0.2775, 0.5132, 0.6082], ["O", 0.2358, 0.5494, 0.5315], ["Ti", 0.3945, 0.1135, 0.6822], ["O", 0.1561, 0.5007, 0.9549], ["Ti", 0.0191, 0.8368, 0.6427], ["Ti", 0.8209, 0.7414, 0.9447], ["Ti", 0.645, 0.6414, 0.8906], ["Ti", 0.6226, 0.1354, 0.921], ["O", 0.6055, 0.6113, 0.7751], ["Ti", 0.1594, 0.3018, 0.6492], ["N", 0.7716, 0.3588, 0.8535], ["Ti", 0.69, 0.2329, 0.8302], ["Ti", 0.2491, 0.1733, 0.7564], ["O", 0.7754, 0.7764, 0.8909], ["O", 0.3997, 0.2282, 0.7336], ["O", 0.5294, 0.6873, 0.5634], ["O", 0.0094, 0.4224, 0.8008], ["O", 0.0158, 0.828, 0.7094], ["O", 0.1539, 0.3148, 0.5895], ["Ti", 0.0986, 0.0636, 0.6779], ["Ti", 0.9182, 0.0693, 0.8637], ["Ti", 0.5238, 0.3667, 0.5278], ["O", 0.8579, 0.8847, 0.4799], ["Ti", 0.9334, 0.1229, 0.5974], ["O", 0.8518, 0.8552, 0.9882], ["O", 0.7753, 0.2041, 0.779], ["O", 0.5366, 0.7596, 0.8809], ["O", 0.074, 0.0236, 0.5018], ["Ti", 0.5199, 0.8091, 0.5213], ["O", 0.944, 0.183, 0.9075], ["O", 0.1652, 0.8043, 0.5031], ["Ti", 0.6263, 0.2084, 0.6498], ["Ti", 0.6551, 0.4988, 0.6533], ["O", 0.4321, 0.8995, 0.4781], ["O", 0.3752, 0.3791, 0.9768], ["O", 0.6114, 0.3894, 0.71], ["Ti", 0.6719, 0.615, 0.5427], ["O", 0.4455, 0.4496, 0.5692], ["O", 0.9251, 0.3075, 0.7337], ["O", 0.2948, 0.3793, 0.6681], ["O", 0.4555, 0.2326, 0.6468], ["O", 0.5106, 0.1653, 0.9573], ["N", 0.2352, 0.1511, 0.6693], ["O", 0.7168, 0.2602, 0.9334], ["N", 0.8963, 0.7105, 0.6376], ["Ti", 0.01, 0.5192, 0.9393], ["Ti", 0.9712, 0.5612, 0.6664], ["O", 0.6559, 0.1231, 0.6039], ["O", 0.6787, 0.6025, 0.6117], ["O", 0.3319, 0.0241, 0.7338], ["O", 0.2789, 0.9364, 0.5669], ["O", 0.127, 0.6638, 0.6666], ["Ti", 0.1343, 0.4663, 0.564], ["O", 0.7597, 0.2434, 0.6857], ["O", 0.9165, 0.6008, 0.7187], ["O", 0.6999, 0.0113, 0.9445], ["Ti", 0.8473, 0.3586, 0.5453], ["N", 0.79, 0.4783, 0.7756], ["O", 0.2212, 0.2358, 0.5061], ["N", 0.8247, 0.7664, 0.7791], ["N", 0.8603, 0.2814, 0.6021], ["O", 0.824, 0.4675, 0.659], ["O", 0.6798, 0.6293, 0.6943], ["O", 0.5598, 0.521, 0.8667], ["Ti", 0.9444, 0.1576, 0.7632], ["O", 0.8188, 0.523, 0.5508], ["O", 0.9408, 0.9096, 0.8539], ["Ti", 0.7485, 0.3356, 0.7446], ["Ti", 0.3568, 0.8823, 0.7602], ["Ti", 0.7249, 0.7428, 0.6509], ["Ti", 0.6426, 0.4922, 0.8168], ["Ti", 0.131, 0.9034, 0.5441], ["O", 0.5779, 0.0832, 0.6904], ["O", 0.1694, 0.9921, 0.9524], ["N", 0.8965, 0.4063, 0.9685], ["N", 0.0501, 0.4152, 0.6767], ["O", 0.6051, 0.3659, 0.6243], ["N", 0.7094, 0.6144, 0.9485], ["N", 0.7424, 0.8565, 0.6962], ["O", 0.0273, 0.5472, 0.5981], ["Ti", 0.5827, 0.9162, 0.6865], ["Ti", 0.4083, 0.0834, 0.8439], ["O", 0.2931, 0.1603, 0.8116], ["N", 0.9709, 0.6757, 0.9522], ["N", 0.5945, 0.3386, 0.7914], ["O", 0.9729, 0.644, 0.8401], ["N", 0.322, 0.7019, 0.7101], ["Ti", 0.8737, 0.765, 0.8387], ["Ti", 0.7704, 0.8967, 0.5331], ["O", 0.7548, 0.6025, 0.8453], ["N", 0.3307, 0.7274, 0.6111], ["O", 0.4055, 0.4953, 0.7528], ["O", 0.9588, 0.447, 0.8888], ["O", 0.6412, 0.1183, 0.4786], ["O", 0.5511, 0.1607, 0.8608], ["Ti", 0.4178, 0.4031, 0.6303], ["Ti", 0.8709, 0.8699, 0.7337], ["Ti", 0.0683, 0.4287, 0.7453], ["O", 0.4838, 0.2, 0.5433], ["O", 0.9519, 0.9792, 0.6423], ["Ti", 0.409, 0.7925, 0.8479], ["O", 0.0899, 0.0727, 0.5814], ["O", 0.8372, 0.0142, 0.562], ["O", 0.2035, 0.8364, 0.7661], ["O", 0.8764, 0.024, 0.7463], ["Ti", 0.4508, 0.6488, 0.7472], ["O", 0.1725, 0.9121, 0.6536], ["Ti", 0.8976, 0.3121, 0.6613], ["Ti", 0.1022, 0.1659, 0.5333], ["Ti", 0.9307, 0.6759, 0.5808], ["O", 0.7658, 0.0987, 0.8573], ["Ti", 0.9013, 0.4926, 0.8327], ["O", 0.3911, 0.7121, 0.7956], ["Ti", 0.2879, 0.9203, 0.9248], ["O", 0.1808, 0.3189, 0.7515], ["N", 0.6548, 0.7444, 0.4976], ["N", 0.0128, 0.1878, 0.6538], ["Ti", 0.3077, 0.8882, 0.6211], ["N", 0.0376, 0.8027, 0.5806], ["O", 0.5979, 0.8306, 0.6362], ["O", 0.0187, 0.4356, 0.522], ["O", 0.6118, 0.9524, 0.5385]]}, "definitions": "The barrier for holes is the channel's valence edge less the insulator's, and that for electrons is the insulator's conduction edge less the channel's. By our own rule, the glass's valence edge passes over one filled level for every 20 anions, which in oxides usually puts it 0.2 to 0.7 eV under the highest, and with nitrogen can put it further. Its conduction edge passes over up to as many empty levels that are spread over fewer than ten atoms.", "run_times": ["r²SCAN and HSE06 on the channel's crystal in our DFT code (8 atoms): 46 s on 16 vCPUs (Intel Xeon).", "melt, quench and vibrations of the glass with PET-MAD, 6 runs (107 atoms): 2,569 to 3,257 s each on 4 vCPUs (AMD EPYC).", "r²SCAN relaxation of the glass in our DFT code, 6 runs (107 atoms): 249 to 757 s each on 16 vCPUs (AMD EPYC).", "levels of the glass in our DFT code, once with HSE06 and twice with dielectric-dependent PBE0, 6 runs (107 atoms): 299 to 1,063 s each on 16 vCPUs (AMD EPYC, Intel Xeon).", "melt and quench of the insulator on the channel with PET-MAD, 10 runs (234 atoms): 559 to 3,916 s each on 16 vCPUs (AMD EPYC, Intel Xeon).", "r²SCAN relaxation of the stack in our DFT code, 10 runs (234 atoms): 244 to 543 s each on 16 vCPUs (AMD EPYC)."]}